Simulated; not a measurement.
{"formula": "La2ON", "space_group": "R-3m", "property": "orbital make-up of the electronic states", "method": {"name": "r²SCAN, with Löwdin's projections of the states", "program": "our DFT code", "known_error": "In our tests on 61 crystals, our DFT code and VASP agreed within 0.05 eV on a centre and 1 point on a share nine times in ten, but another choice of orbitals often changes a share by 10 to 60% of itself, and typically moves a centre by 0.1 eV, or by 0.3 for an early metal's d and 0.7 for a metal's p."}, "notes": ["Our DFT code projects the states on free atoms' orbitals, made orthogonal by Löwdin's method, and our own script averages over energy, so counts and shares are approximate.", "A shell's centre is the mean energy of the middle 80% of its filled states, over all its element's atoms, and its marks are the means around their 10% and 90% points. Its count includes its share of the bonds, so a formally empty shell has one too.", "What a shell has below the lowest energy that is counted, as in the 2s bands of N, O and F, is left out, so its count can be short.", "Energies are from the Fermi level, and states are counted down to −12 eV. A shell may have gaps between its marks, so its centre is a mean and needn't be a level. Weight in a distant band can pull a mark far out, and the centre too.", "Densities of states are of both spins, and are converged to about 5%, except beside narrow peaks and in dips. Those at the Fermi level are averaged over about 0.1 eV, so beside a steep edge they take in its tail.", "The rest of the states lies in shells that aren't named, such as most elements' outer s, or in no orbital, as between the atoms. Most metals' empty p shells aren't projected on, so their neighbours' counts and shares take in part of that weight.", "The d shell of La is wide enough to take in part of the neighbours' states, so its weight in the filled states and at the Fermi level can be too high.", "The f shell of La is empty in the free atom, so its count is mixed in from other states, and its weight in the filled states and at the Fermi level depends much on the projection."], "structure": {"cell": {"a": 3.691, "c": 18.078}, "sites": [["La", "6c", 0, 0, 0.2482], ["O", "3a", 0, 0, 0], ["N", "3b", 0, 0, 0.5]], "relaxed_in": "r²SCAN", "starting_structure": "a calculated one from the Alexandria database"}, "values": {"filled_shells": {"La 5d": {"electrons_per_atom": 1.5, "centre_eV": -3.0, "lower_mark_eV": -5.1, "upper_mark_eV": -0.4}, "La 4f": {"electrons_per_atom": 0.2, "centre_eV": -2.91, "lower_mark_eV": -5.0, "upper_mark_eV": -0.3}, "O 2p": {"electrons_per_atom": 4.8, "centre_eV": -4.95, "lower_mark_eV": -5.2, "upper_mark_eV": -3.8}, "N 2p": {"electrons_per_atom": 3.9, "centre_eV": -2.88, "lower_mark_eV": -3.7, "upper_mark_eV": -2.5}}, "states_at_the_fermi_level_per_eV_per_atom": 0.3, "mean_states_per_eV_per_atom_in_ranges_from_the_fermi_level": {"−1.5 to 0 eV": 0.17, "−0.3 to 0 eV": 0.27, "0 to 0.3 eV": 0.32, "0 to 1.5 eV": 0.44}, "shares_at_the_fermi_level_percent": {"La 5d": 77, "La 4f": 14, "N 2p": 4, "O 2p": 3, "the rest": 2}, "states_at_the_fermi_level_per_eV_per_atom_of_its_element": {"La 5d": 0.46, "La 4f": 0.084, "O 2p": 0.039, "N 2p": 0.043}}, "ground_state": {"method": "r²SCAN", "program": "our DFT code", "energy_above_hull_meV_per_atom": 0, "magnetic_order": "none"}, "notes_on_the_results": {"notes": ["Within 1.5 eV of the Fermi level the density of states, per eV and atom and averaged over about 0.1 eV, is highest (0.54) at +0.75 eV. Within 1.5 eV of the Fermi level it is lowest (0.029) at the lower end of that range."]}, "run_times": {"this_property": ["Our DFT code, r²SCAN single point with density of states (4 atoms, 11×11×11 k-mesh, 21×21×21 k-mesh for the density of states): 13 s on 16 vCPUs (AMD EPYC)."]}}